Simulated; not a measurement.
{"material": "amorphous SiO₂/largely crystalline HfO₂ with an oxide layer of 50% La and 50% Lu, at 10.9×10¹⁴ cations/cm²", "family": "thinner and thicker dipole layers between amorphous silica and largely crystalline hafnia", "design": {"dopant": "La", "codopant": "Lu", "share": 50, "cations": 12}, "added_cations_1e14_per_cm2": {"La": 5.44, "Lu": 5.44}, "method": "Learned potentials made this structure. NEP89 quenched the two films, and PET-MAD relaxed them, and then, with every mass set to 25 u, melted the middle of the stack at 5000 K, held it at 3200 K for 4.5 ps, cooled it to 1400 K in 9 ps and then to 100 K, and relaxed it. r²SCAN at 500 eV (PAW, Γ point, dipole correction) then relaxed it for up to 12 steps, towards 0.12 eV/Å. Atoms tagged 0 stayed where the potentials put them, and those tagged 2 moved as one body. The undoped stacks' and crystalline oxides' values were calculated beforehand in the DFT code, with the same PAW files. A threshold shift is the vacuum step of a blank, which is the same stack with a layer of HfO₂, less this stack's. The blank's layer has as many cations as this one. What HSE06 adds to the blank is taken from a blank with eight. No cell was tested for whether bonds still join the silica to the hafnia.", "check_against_measurements": "At this dose the method failed its check. With La, Al and Y, mean shifts from the blank were 0.37 V off, where predicting no shift gives 0.29, though the three came out in the measured order. From the stack with no layer, which wasn't the check's zero, they were 0.20 V off. The measured values were interpolated or scaled from other doses, and the other elements and quantities are unchecked at this one. Measured with La alone, in other stacks: −55 mV for each 10¹⁴/cm² (Suarez-Segovia et al., IEEE Electron Device Letters), and −0.35 V from a cap of unknown dose (Sato et al., VLSI Symposium 2008). No measured shift was compared for Lu.", "limits": "There is no silicon channel, gate metal or fixed charge, and the layer was put at the interface by hand. The potentials have no explicit long-range electrostatics. PET-MAD's energies favour large dipoles more than r²SCAN's do, so it probably exaggerates differences between layers. The slab's free faces can set its gap. The melt's height is fixed by an assumed volume for each oxide, which the added thickness mostly repeats.", "note": "This is one small glass. Its step scatters from glass to glass by 0.6 to 1.2 V, depending on the layer, so only the mean of many is a prediction. A state's shares are as the DFT code divides it among the atoms, and another division would give other shares.", "zero_of_the_shifts": "The blank only adds HfO₂ to HfO₂, which should shift nothing, yet its vacuum step lies 0.41 ± 0.05 V from that of the stack with no layer, for an unknown cause. So the zero of these shifts is unsure by about that much, and those from the blank were mostly more negative than the measured ones.", "threshold_shift_of_all_cells_V": {"mean": -0.626, "standard_error": 0.07, "cells": 127, "mean_from_the_stack_with_no_layer": -0.213}, "r2SCAN": {"vacuum_step_hafnia_less_silica_eV": -0.374, "slab_gap_eV": 4.239, "highest_filled_state_shares": {"Si": 0.0, "O": 0.92, "Hf": 0.03, "La": 0.01, "Lu": 0.04}, "lowest_empty_state_shares": {"Si": 0.12, "O": 0.58, "Hf": 0.15, "La": 0.13, "Lu": 0.03}, "threshold_shift_V": -1.388, "largest_force_left_eV_per_angstrom": 0.978, "dopants": {"La": {"effective_coordination_number": 5.62, "oxygen_bond_angstrom": 2.451, "share_of_its_oxygens_on_Si": 0.52, "share_of_its_oxygens_on_Hf": 0.45}, "Lu": {"effective_coordination_number": 5.49, "oxygen_bond_angstrom": 2.217, "share_of_its_oxygens_on_Si": 0.53, "share_of_its_oxygens_on_Hf": 0.47}}, "Si_O_Si_bridges": 38, "oxygens_on_one_Si": 20, "O_O_bonds": 0}, "structure_from_the_learned_potentials": {"cell_angstrom": [10.5, 10.5, 31.0], "elements": "Si O O Si O O O O O O O O O O Si O O O O Si O Si O Si O O O Si O O Si O Si Si O O O O O Si O O Si Si Si Si Si O O O O O O Si Si O O O Si Si Si Si O O O O O O Si Si O O O O Hf O O Hf Hf O O Hf O O O O O Hf Hf O O Hf Hf O O Hf O O O O O Hf O O O Hf Hf Hf O O Hf O O O Hf O O O O O O O O Hf O Hf Hf Hf Hf O O O O O O O O Hf Hf Hf Hf O O O O O O O La O La O O Lu Lu O O O O Lu La O O Lu La O O Lu Lu O La La O O", "tags": "100111110011010010000000101011011001100100010100000110010011110011111001221221222221111112221121211121212221121212221122112211212111221212221111111111111111111111111111111111", "positions_angstrom": [[5.841, 4.697, 9.932], [6.033, 1.217, 6.528], [3.886, 8.082, 8.844], [4.945, 4.34, 12.78], [0.696, 2.989, 11.427], [1.485, 7.769, 9.987], [10.353, 0.722, 9.868], [7.412, 5.061, 10.57], [4.447, 2.524, 8.254], [1.002, 2.716, 5.491], [0.542, 2.761, 19.058], [6.31, 3.121, 9.801], [8.086, 0.843, 8.214], [1.548, 5.703, 11.819], [3.244, 1.565, 8.784], [6.092, 9.52, 8.06], [6.56, 4.43, 13.161], [9.304, 9.105, 8.262], [6.905, 5.936, 6.256], [1.547, 9.244, 6.095], [5.449, 5.414, 8.507], [9.769, 4.477, 8.724], [0.288, 3.91, 7.623], [2.596, 6.413, 6.218], [7.332, 6.769, 14.134], [10.462, 9.365, 5.816], [5.975, 1.231, 19.896], [6.982, 0.121, 7.23], [4.689, 2.72, 12.934], [4.813, 4.88, 11.153], [2.14, 1.703, 6.106], [9.742, 4.732, 12.654], [6.586, 8.215, 13.945], [4.805, 9.402, 9.031], [7.857, 9.764, 6.162], [8.942, 3.222, 9.32], [6.286, 0.324, 12.534], [8.753, 5.523, 8.033], [1.642, 5.239, 5.62], [10.177, 2.686, 17.628], [5.622, 3.816, 6.355], [9.032, 7.354, 6.199], [8.516, 5.862, 6.469], [10.276, 7.488, 16.646], [4.952, 2.414, 6.704], [0.98, 1.427, 10.884], [9.152, 8.893, 6.627], [4.192, 6.049, 6.198], [2.104, 0.169, 5.554], [2.278, 7.878, 5.513], [9.487, 4.816, 5.608], [2.5, 1.617, 10.23], [1.153, 0.594, 12.256], [5.515, 5.344, 6.871], [2.284, 7.912, 8.595], [8.058, 10.02, 10.485], [2.138, 6.531, 7.773], [2.01, 1.713, 7.742], [9.025, 10.44, 9.233], [1.184, 7.307, 11.526], [0.377, 4.603, 11.506], [7.799, 3.334, 10.446], [3.814, 0.082, 8.622], [1.738, 9.137, 7.698], [10.424, 5.154, 10.033], [8.14, 2.487, 11.729], [7.158, 8.412, 12.324], [0.83, 2.787, 16.457], [6.772, 9.76, 11.444], [0.465, 4.179, 6.033], [3.65, 2.209, 5.756], [0.084, 8.947, 17.361], [7.33, 10.132, 25.443], [2.082, 3.121, 25.46], [2.857, 5.268, 21.485], [2.082, 10.125, 25.448], [4.526, 6.618, 25.509], [7.524, 1.534, 21.307], [5.955, 3.121, 23.969], [9.77, 3.125, 25.506], [7.33, 3.128, 25.436], [0.71, 10.126, 23.976], [9.771, 6.628, 25.5], [9.236, 0.9, 20.484], [8.368, 2.595, 14.847], [7.111, 9.156, 15.134], [8.221, 3.377, 21.177], [2.433, 6.473, 18.182], [7.869, 7.921, 21.403], [2.082, 6.628, 25.459], [4.526, 3.116, 25.504], [0.712, 3.127, 23.985], [4.708, 8.283, 20.221], [0.348, 7.572, 15.103], [10.095, 4.876, 23.691], [0.939, 1.435, 20.804], [2.118, 8.373, 23.496], [6.942, 4.978, 19.368], [3.617, 9.774, 21.209], [3.256, 4.834, 17.418], [7.367, 8.375, 23.491], [4.508, 1.1, 21.338], [10.093, 8.377, 23.685], [0.89, 10.173, 21.883], [2.121, 4.878, 23.503], [8.625, 8.376, 25.073], [3.374, 1.368, 25.082], [6.658, 4.811, 21.291], [2.269, 8.18, 19.416], [7.368, 4.883, 23.487], [5.184, 4.868, 18.459], [4.525, 10.118, 25.507], [0.943, 6.616, 21.842], [9.771, 10.126, 25.499], [8.621, 1.376, 25.07], [7.365, 1.376, 23.485], [2.918, 1.909, 20.395], [6.678, 8.265, 19.857], [10.094, 1.379, 23.686], [4.838, 1.369, 23.685], [4.575, 4.713, 20.619], [8.472, 6.103, 21.304], [4.844, 4.872, 23.694], [3.374, 8.368, 25.082], [5.828, 2.849, 21.916], [5.214, 1.002, 17.9], [8.622, 4.876, 25.074], [9.562, 10.01, 18.9], [5.956, 10.122, 23.974], [0.717, 3.198, 21.795], [4.527, 6.808, 18.831], [9.435, 8.617, 20.343], [2.118, 1.381, 23.497], [4.842, 8.37, 23.691], [6.183, 10.327, 21.92], [7.332, 6.627, 25.452], [4.02, 5.281, 13.665], [0.712, 6.626, 23.982], [5.961, 6.622, 23.979], [3.377, 4.869, 25.087], [1.765, 8.417, 21.354], [9.175, 3.942, 17.677], [4.652, 9.539, 18.489], [1.915, 5.143, 19.782], [0.567, 6.342, 17.501], [6.071, 6.743, 21.877], [9.437, 1.254, 17.52], [6.104, 5.611, 16.81], [3.673, 10.412, 13.008], [10.148, 7.595, 12.026], [10.483, 2.248, 14.157], [5.381, 9.475, 10.562], [6.171, 1.216, 16.224], [0.459, 9.207, 13.718], [6.806, 2.278, 13.361], [3.277, 1.033, 17.319], [8.705, 7.058, 16.731], [4.962, 8.383, 13.843], [2.917, 7.797, 16.734], [2.343, 9.662, 17.736], [6.553, 7.979, 17.408], [1.008, 0.148, 19.17], [3.458, 7.129, 21.473], [2.578, 2.891, 18.091], [7.96, 4.913, 15.896], [2.338, 9.884, 14.554], [4.777, 2.928, 18.273], [8.277, 6.268, 12.314], [8.102, 0.43, 15.984], [9.714, 0.23, 14.451], [9.982, 4.745, 20.258], [3.045, 7.063, 14.566], [2.139, 8.196, 12.502], [7.817, 9.825, 17.844]]}, "structure_after_r2SCAN": {"cell_angstrom": [10.5, 10.5, 31.0], "elements": "Si O O Si O O O O O O O O O O Si O O O O Si O Si O Si O O O Si O O Si O Si Si O O O O O Si O O Si Si Si Si Si O O O O O O Si Si O O O Si Si Si Si O O O O O O Si Si O O O O Hf O O Hf Hf O O Hf O O O O O Hf Hf O O Hf Hf O O Hf O O O O O Hf O O O Hf Hf Hf O O Hf O O O Hf O O O O O O O O Hf O Hf Hf Hf Hf O O O O O O O O Hf Hf Hf Hf O O O O O O O La O La O O Lu Lu O O O O Lu La O O Lu La O O Lu Lu O La La O O", "tags": "100111110011010010000000101011011001100100010100000110010011110011111001221221222221111112221121211121212221121212221122112211212111221212221111111111111111111111111111111111", "positions_angstrom": [[5.708, 4.581, 9.911], [6.033, 1.217, 6.528], [3.886, 8.082, 8.844], [4.226, 3.738, 12.492], [0.708, 3.062, 11.21], [1.542, 7.932, 10.003], [10.366, 0.77, 9.767], [7.218, 5.037, 10.674], [4.447, 2.524, 8.254], [1.002, 2.716, 5.491], [0.128, 2.864, 18.356], [6.341, 3.072, 9.719], [8.086, 0.843, 8.214], [1.583, 5.861, 11.675], [3.244, 1.565, 8.784], [6.092, 9.52, 8.06], [5.577, 4.103, 13.341], [9.304, 9.105, 8.262], [6.905, 5.936, 6.256], [1.547, 9.244, 6.095], [5.449, 5.414, 8.507], [9.769, 4.477, 8.724], [0.288, 3.91, 7.623], [2.596, 6.413, 6.218], [7.152, 6.431, 13.664], [10.462, 9.365, 5.816], [5.494, 1.449, 19.053], [6.982, 0.121, 7.23], [4.27, 2.103, 12.441], [4.485, 4.503, 10.956], [2.14, 1.703, 6.106], [9.8, 4.769, 12.469], [6.47, 7.924, 13.6], [4.805, 9.402, 9.031], [7.857, 9.764, 6.162], [8.943, 3.285, 9.42], [6.34, 0.162, 12.547], [8.753, 5.523, 8.033], [1.642, 5.239, 5.62], [9.777, 2.767, 16.943], [5.622, 3.816, 6.355], [9.032, 7.354, 6.199], [8.516, 5.862, 6.469], [9.566, 7.414, 16.216], [4.952, 2.414, 6.704], [1.002, 1.468, 10.776], [9.152, 8.893, 6.627], [4.192, 6.049, 6.198], [2.104, 0.169, 5.554], [2.278, 7.878, 5.513], [9.487, 4.816, 5.608], [2.518, 1.659, 10.195], [1.114, 0.654, 12.143], [5.515, 5.344, 6.871], [2.284, 7.912, 8.595], [8.082, 10.049, 10.463], [2.138, 6.531, 7.773], [2.01, 1.713, 7.742], [9.042, 10.455, 9.214], [1.246, 7.469, 11.528], [0.49, 4.686, 11.383], [7.746, 3.371, 10.496], [3.814, 0.082, 8.622], [1.738, 9.137, 7.698], [10.454, 5.269, 9.941], [7.997, 2.558, 11.816], [7.112, 8.263, 12.056], [0.46, 2.978, 15.828], [6.779, 9.717, 11.366], [0.465, 4.179, 6.033], [3.65, 2.209, 5.756], [-0.589, 8.999, 16.561], [6.828, 10.303, 24.585], [1.58, 3.292, 24.602], [2.397, 5.395, 20.682], [1.58, 10.297, 24.59], [4.023, 6.789, 24.651], [7.044, 1.717, 20.448], [5.452, 3.292, 23.111], [9.267, 3.296, 24.648], [6.827, 3.3, 24.578], [0.207, 10.298, 23.118], [9.269, 6.8, 24.642], [8.772, 1.038, 19.732], [8.018, 2.609, 14.618], [7.066, 8.88, 14.731], [7.715, 3.55, 20.214], [1.878, 6.694, 17.495], [7.466, 8.08, 20.611], [1.58, 6.8, 24.601], [4.023, 3.287, 24.646], [0.209, 3.299, 23.127], [4.239, 8.456, 19.592], [-0.504, 7.213, 14.672], [9.592, 5.047, 22.833], [0.518, 1.611, 20.028], [1.616, 8.545, 22.638], [6.432, 5.218, 18.4], [3.104, 9.97, 20.416], [2.727, 5.09, 16.529], [6.864, 8.547, 22.633], [4.038, 1.275, 20.52], [9.591, 8.548, 22.827], [0.386, 10.345, 21.068], [1.619, 5.05, 22.645], [8.122, 8.548, 24.215], [2.872, 1.54, 24.224], [6.214, 4.988, 20.391], [1.787, 8.402, 18.596], [6.866, 5.055, 22.629], [4.611, 5.102, 17.691], [4.023, 10.29, 24.649], [0.445, 6.724, 20.965], [9.269, 10.298, 24.641], [8.119, 1.547, 24.212], [6.863, 1.548, 22.627], [2.487, 2.139, 19.591], [6.233, 8.485, 19.161], [9.591, 1.551, 22.828], [4.336, 1.541, 22.827], [4.143, 4.885, 19.792], [7.961, 6.243, 20.435], [4.341, 5.044, 22.836], [2.872, 8.539, 24.224], [5.354, 3.032, 21.071], [4.829, 1.147, 17.082], [8.119, 5.047, 24.216], [9.14, 10.143, 18.205], [5.454, 10.293, 23.116], [0.268, 3.382, 20.982], [3.988, 7.04, 18.133], [9.132, 8.713, 19.651], [1.616, 1.552, 22.639], [4.34, 8.541, 22.833], [5.666, 10.49, 21.058], [6.829, 6.799, 24.594], [2.907, 4.267, 13.231], [0.21, 6.798, 23.124], [5.458, 6.794, 23.121], [2.875, 5.041, 24.229], [1.164, 8.575, 20.493], [8.747, 3.988, 17.097], [4.201, 9.727, 17.711], [1.578, 5.133, 18.935], [-0.069, 6.48, 17.236], [5.564, 6.929, 21.021], [9.136, 1.302, 16.794], [5.276, 5.922, 15.922], [3.393, 10.371, 13.158], [10.19, 7.785, 11.883], [10.129, 2.28, 13.645], [5.381, 9.489, 10.527], [5.658, 1.075, 15.234], [0.23, 9.052, 13.852], [6.391, 2.138, 13.308], [2.894, 1.259, 16.669], [8.033, 6.972, 16.492], [4.868, 8.027, 13.625], [2.276, 7.783, 15.897], [1.933, 9.857, 16.824], [6.02, 8.164, 16.824], [0.592, 0.263, 18.391], [2.918, 7.275, 20.659], [2.152, 3.106, 17.363], [7.324, 4.876, 15.478], [1.842, 10.23, 14.708], [4.464, 3.157, 17.272], [8.543, 6.448, 12.04], [7.784, 0.356, 15.356], [9.391, 0.191, 13.92], [9.568, 4.968, 19.362], [3.375, 6.253, 14.392], [2.108, 8.267, 12.638], [7.274, 10.124, 17.317]]}, "run_times": ["melt and quench of 2 cells with the learned potential PET-MAD, 64 runs (174 atoms): 2,757 to 5,370 s each on 4 vCPUs (AMD EPYC, Intel Xeon).", "r²SCAN relaxation, 128 runs (174 atoms): 119 to 1,285 s each on 16 vCPUs (AMD EPYC, Intel Xeon).", "HSE06 single point, 3 runs (174 atoms): 583 to 1,109 s each on 16 vCPUs (AMD EPYC, Intel Xeon)."]}